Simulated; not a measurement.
{"formula": "MoCr2Si", "space_group": "Ama2", "property": "Bader charges", "method": {"name": "r²SCAN, with Bader's analysis of the density", "program": "our DFT code", "known_error": "In our tests on over 100 crystals, our DFT code's and VASP's mean charges of an element differed by 0.01 e in the median, and by about 0.3 e at most, in perchlorates, where our DFT code's match a calculation with all the electrons."}, "notes": ["A Bader charge is not an oxidation state: in a salt it's usually smaller, and in an alloy it also counts how the atoms share the space.", "Our own script averages the atoms' charges, and gives any maximum of the density on a bond between two like atoms of a non-metal or metalloid to those atoms.", "Electrons between the atoms, as in an electride, count as an atom's unless the density has a maximum there.", "The remaining notes are on the crystal's structure and ground state.", "r²SCAN puts the magnetic metals Cr, Fe and Co too low in energy beside many of their compounds, so one that has been made can seem unstable, most of all where that element is among its competing phases.", "r²SCAN can give a metal moments that are too large, or that the real one lacks, and can choose the wrong order."], "values": {"mean_charges_e": {"Mo": -0.01, "Cr": 0.41, "Si": -0.8}, "mean_basin_volumes_Å3": {"Mo": 14.7, "Cr": 10.7, "Si": 14.7}}, "structure": {"cell": {"a": 4.635, "b": 6.623, "c": 6.627}, "sites": [["Mo", "4b", 0.25, 0.1257, 0], ["Cr", "4a", 0, 0, 0.3732], ["Cr", "4b", 0.25, 0.3722, 0.2474], ["Si", "4b", 0.25, 0.2413, 0.624]], "relaxed_in": "r²SCAN", "starting_structure": "a calculated one from the Open Quantum Materials Database"}, "ground_state": {"method": "r²SCAN", "program": "our DFT code", "energy_above_hull_meV_per_atom": 64, "magnetic_order": "antiferromagnetic"}, "run_times": {"this_property": ["Our DFT code, r²SCAN single point with Bader charges (16 atoms, 432 k-points, spin-polarised): 68 s on 16 vCPUs (AMD EPYC)."]}}